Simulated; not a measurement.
{"formula": "Ga5Bi", "space_group": "Cmmm", "property": "optical response and colour of a metal", "method": {"name": "r²SCAN", "program": "dft", "known_error": "In our tests on 21 metals, its reflectance near 633 nm missed the measured one by 4 percentage points in the median, but by 19 to 28 in copper, TiN and AuAl₂, and in an earlier test by 38 in VN."}, "notes": ["The spectrum is that of independent particles, without local fields or spin–orbit coupling. The free electrons' damping isn't calculated, but taken as 0.1 eV. The transitions between bands are smeared by 0.1 eV, and their lifetimes, which would smooth peaks and dips, are left out.", "A reflectance is a flat surface's at normal incidence, and the colour is that of its mirror reflection in daylight. They and ε are means over polarisations. The film is free-standing and has that mean ε, and the sunlight is AM1.5G. The sphere is far smaller than the wavelength, and a value for a range is a mean over photon energy. The dip is the lowest clear local minimum from 390 to 750 nm, and its place is only rough.", "The lowest plasmon is taken as the first energy at which ε₁ rises through zero with an ε₂ under 2, or under 5 if that zero is sharp. The strongest peak of energy loss can lie far higher. Over 8 eV ε₁ often grazes zero, so the plasmon can be many eV wide, and another zero could have counted. Its energy hasn't been tested against measurement."], "caution": "The crystal's structure or ground state is in some doubt; see the notes after the results.", "structure": {"cell": {"a": 5.257, "b": 12.139, "c": 3.952}, "sites": [["Ga", "2a", 0, 0, 0], ["Ga", "4i", 0, 0.3006, 0], ["Ga", "4j", 0, 0.1537, 0.5], ["Bi", "2c", 0.5, 0, 0.5]], "relaxed_in": "r²SCAN", "starting_structure": "a calculated one from the Alexandria database"}, "values": {"unscreened_plasma_energy_of_free_electrons_eV": 9.06, "least_unscreened_plasma_energy_over_polarisations_eV": 8.63, "polarisation_of_plasmon_and_onset": "none, as they are those of the mean ε", "lowest_plasmon_eV": 13.55, "interband_onset_eV": null, "reflectance_percent": {"450 nm": 82, "550 nm": 82, "633 nm": 86, "650 nm": 86}, "permittivity_at_633_nm": {"ε1": -40, "ε2": 25}, "dip_in_reflectance": {"wavelength_nm": 520, "reflectance_percent": 77}, "interband_ε2": {"0.5 eV": 199, "0.75 eV": 95, "1 eV": 61, "1.25 eV": 47, "1.5 eV": 37, "2 eV": 22, "3 eV": 11, "5 eV": 2.2}, "plasmonic_quality_−ε1/ε2_at_633_nm": 1.6, "colour_CIELAB": {"L*": 93, "a*": 4, "b*": 1, "C*": 4}, "sunlight_absorbed_by_an_opaque_piece_percent": 14, "daylight_through_a_10_nm_film_percent": 12, "width_of_hyperbolic_range_eV": 0.0, "absorption_of_a_small_sphere_in_water_um2_per_um3": {"400 to 700 nm": 5.5, "700 to 1350 nm": 1.1}, "mean_interband_ε2_from_800_to_2500_nm": 76}, "ground_state": {"method": "r²SCAN", "program": "dft", "energy_above_hull_meV_per_atom": 195, "magnetic_order": "none"}, "notes_on_the_results": {"notes": ["The free electrons' plasma energy is 9.06 eV (9.5 along a, 8.6 along b and 9.1 along c). With the transitions between bands, the lowest plasmon lies at 13.55 eV, where the mean ε₁ rises through zero and ε₂, with the free electrons' part, is 0.21.", "The mean ε₂ of the transitions between bands is already over 1 at 0.3 eV, the lowest energy that is looked at, so no onset is given. A clear window, in which it stays under 1 just above the plasmon, is looked for only where the plasmon lies under 5 eV.", "At 633 nm, depending on the polarisation, it reflects 89% along a, 87% along b and 84% along c, a contrast of 5 points.", "Between 0.5 and 5 eV, a small sphere of it in water absorbs with its most prominent peak at 2.35 eV, where its cross-section for each volume is 8.5 μm² per μm³ and ε is −7.5 + 12i for the polarisation that absorbs most. By 5 eV that cross-section has risen further, to 45. The sphere's plasmon needs ε₁ near −3.5 and a small ε₂.", "The remaining notes are on the crystal's structure and ground state.", "The crystal's relaxation moved far from the starting structure."]}, "run_times": {"this_property": ["r²SCAN single point with independent-particle optics (6 atoms, 448 k-points, 224-point k-mesh for the optics, 79 bands, k·p interpolation between the k-points): 64 s on 4 vCPUs (AMD EPYC)."]}}